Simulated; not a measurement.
{"material": "amorphous Mg₀.₆Hf₀.₄O₁.₄ on monolayer MoS₂", "family": "amorphous insulators on monolayer channels", "design": {"channel": "MoS2", "host": "Mg", "guest": "Hf", "share": 0.4, "nitrogen": 0}, "what": "one periodic stack of amorphous Mg₀.₆Hf₀.₄O₁.₄ and monolayer MoS₂, with two interfaces", "formula": "Hf21Mg31Mo12H8O77S24", "method": "A stack is periodic, with one perfect trigonal prismatic sheet of 12 formula units between the two faces of a film of the insulator. The film was melted and quenched alone by the learned potential PET-MAD, with every mass set to 25 u, and four hydrogens on each face, which extra anions balance (two H₂O in an oxide). Restraints kept it within 21 Å, the anions apart, and each hydrogen on an anion near its face. That potential, with D3's dispersion, laid the sheet on the film and set the stack's height. Then r²SCAN+rVV10 relaxed its atoms for up to about eight steps at Γ, and r²SCAN at one other k-point lined up the sheet and the film's middle by the potentials at their atoms. The insulator's edges are medians over 6 cells of the glass alone, which PET-MAD quenched and r²SCAN relaxed. They are from PBE0 with 1/ε∞ of exact exchange, in one snapshot of PET-MAD's zero-point and 300 K vibrations. The sheet is cut from the 2H crystal, as r²SCAN+rVV10 relaxes that. Its edges are the free sheet's in HSE06, each moved as spin–orbit coupling moves r²SCAN's. The code is our DFT code, but for the crystal, the spin–orbit shifts and the glass's ε∞, which are VASP's.", "check_against_measurements": {"summary": "This method failed its check, against 20 barriers for holes by photoemission on MoS₂ and WS₂ of one or more layers. A change of insulator was 1.31 eV off (root mean square), where 0.5 was allowed and predicting no change gives 1.28. The values were 1.0 eV off, and the worst, one each of TiO₂ and ZnO, 2.5 eV. Three changes of channel on silica were 0.95 eV off, against 0.57. Six conduction edges by internal photoemission were from 0.4 eV too low to 1.4 eV too high. These figures are from before hydrogen was tethered to the anions in the melt. The channel's gap, which the barrier for electrons subtracts, is unchecked, as are the density, the permittivity and the bonds.", "properties": {}}, "caveats": ["The barriers rest on the dipoles of the film's faces, which the potential and the assumed amount of hydrogen set, and the standard errors leave that out. The potential feels no long-range field, and nothing keeps a film unpolarised. So a stack's barriers are for the film's middle, between faces whose own can differ by 2 eV. An insulator that is grown on a sheet may meet it quite differently, and its screening of the sheet's gap isn't included.", "A stack has a gap if r²SCAN gives it over 0.3 eV at its one k-point. The others are averaged in, and the mean is unsound if they are the majority.", "By our own rule, a cell is partly crystallised if its cations' strongest Bragg peak is over half a perfect crystal's. Glassy ones have 0.15 to 0.4 of it, and some lie between.", "The hybrid's gaps of these glasses can miss those of real films by about 2 eV either way. Silica's is 9.9 eV against a measured 8.9 (Afanas'ev and Stesmans, 2000).", "The quick quench leaves defects in some films, such as molecules of water, or silicon with under four anions."], "this_stack": {"electron_barrier_ev": 3.047, "hole_barrier_ev": 1.076, "r2scan_gap_at_one_k_point_ev": 1.8}, "mean_of_all_stacks": {"electron_barrier_ev": 3.024, "hole_barrier_ev": 1.099, "percent_with_a_gap": 100.0}, "partly_crystallised": false, "strongest_bragg_peak_of_the_cations": 0.466, "closest_pair_across_without_hydrogen": {"atoms": "S–O", "angstrom": 3.08}, "hydrogens_on_no_anion": 0, "oxygens_with_two_or_more_hydrogens": 0, "quench_ps": 14.7, "structure_from_learned_potential": {"lattice_angstrom": [[11.0, 0.0, 0.0], [-5.5, 9.526, 0.0], [0.0, 0.0, 26.061]], "sites_fractional": [["Mo", 0.176, 0.6787, 0.0594], ["S", 0.8437, 0.3475, 0.9993], ["S", 0.8431, 0.3462, 0.1186], ["Mo", 0.3444, 0.0132, 0.0599], ["S", 0.0094, 0.6787, 0.0001], ["S", 0.0094, 0.6787, 0.1193], ["Mo", 0.177, 0.1814, 0.0598], ["S", 0.8435, 0.8453, 0.9995], ["S", 0.8423, 0.8467, 0.1188], ["Mo", 0.3427, 0.5124, 0.0593], ["S", 0.0116, 0.1809, 0.9993], ["S", 0.0093, 0.1803, 0.1188], ["Mo", 0.5101, 0.8464, 0.0589], ["S", 0.1768, 0.5134, 0.9993], ["S", 0.1759, 0.5125, 0.1188], ["Mo", 0.5095, 0.3462, 0.0597], ["S", 0.1773, 0.014, 0.0014], ["S", 0.1764, 0.0133, 0.1192], ["Mo", 0.6763, 0.6789, 0.0591], ["S", 0.3433, 0.3463, 0.0], ["S", 0.3434, 0.3472, 0.1195], ["Mo", 0.8443, 0.0135, 0.0585], ["S", 0.5097, 0.6789, 0.9995], ["S", 0.5099, 0.68, 0.1185], ["Mo", 0.6769, 0.1809, 0.0586], ["S", 0.3425, 0.8461, 0.9999], ["S", 0.3434, 0.8457, 0.1191], ["Mo", 0.8427, 0.5126, 0.0595], ["S", 0.5089, 0.1796, 0.9998], ["S", 0.5114, 0.1803, 0.1191], ["Mo", 0.0089, 0.8449, 0.0598], ["S", 0.6759, 0.5121, 0.9999], ["S", 0.6764, 0.5132, 0.1191], ["Mo", 0.01, 0.3468, 0.059], ["S", 0.6768, 0.0133, 0.9989], ["S", 0.679, 0.0159, 0.1174], ["O", 0.0288, 0.0224, 0.4891], ["O", 0.3759, 0.1164, 0.6931], ["O", 0.7233, 0.8786, 0.5025], ["Hf", 0.9888, 0.6449, 0.5599], ["O", 0.6989, 0.3713, 0.3847], ["Mg", 0.5681, 0.9128, 0.3601], ["O", 0.6796, 0.0753, 0.597], ["Mg", 0.0271, 0.8455, 0.4714], ["O", 0.9327, 0.1897, 0.6982], ["O", 0.4007, 0.9185, 0.3928], ["O", 0.2696, 0.8496, 0.7063], ["Hf", 0.1813, 0.9554, 0.6552], ["Hf", 0.0888, 0.8537, 0.8218], ["O", 0.8098, 0.5446, 0.7357], ["Hf", 0.2877, 0.4689, 0.4984], ["O", 0.8857, 0.171, 0.2877], ["Hf", 0.7678, 0.1959, 0.7368], ["Mg", 0.3524, 0.3264, 0.6305], ["Mg", 0.8413, 0.268, 0.6142], ["Mg", 0.1236, 0.6161, 0.4508], ["Mg", 0.91, 0.519, 0.794], ["Mg", 0.2634, 0.1818, 0.7497], ["O", 0.0188, 0.9772, 0.301], ["Mg", 0.466, 0.4175, 0.2796], ["O", 0.1644, 0.9555, 0.4185], ["Mg", 0.5365, 0.7508, 0.2696], ["O", 0.4514, 0.9223, 0.5037], ["O", 0.116, 0.5398, 0.7002], ["Hf", 0.5317, 0.1359, 0.6337], ["O", 0.4863, 0.4914, 0.349], ["Mg", 0.692, 0.4269, 0.5868], ["O", 0.5834, 0.6688, 0.7845], ["Mg", 0.0474, 0.1592, 0.6408], ["O", 0.0816, 0.6835, 0.3833], ["Mg", 0.9742, 0.3479, 0.5188], ["O", 0.1618, 0.5332, 0.5299], ["O", 0.319, 0.4357, 0.5766], ["Mg", 0.7185, 0.7332, 0.3751], ["O", 0.6087, 0.5735, 0.6848], ["O", 0.8416, 0.605, 0.6193], ["O", 0.2969, 0.108, 0.5018], ["Mg", 0.3017, 0.8026, 0.5575], ["O", 0.6827, 0.7392, 0.5887], ["O", 0.5151, 0.5784, 0.2395], ["O", 0.5666, 0.2223, 0.564], ["Hf", 0.8196, 0.7716, 0.6474], ["O", 0.5668, 0.0644, 0.3143], ["O", 0.563, 0.0181, 0.6978], ["Mg", 0.7757, 0.7017, 0.7727], ["O", 0.2113, 0.1384, 0.6127], ["O", 0.1123, 0.8752, 0.8936], ["O", 0.1027, 0.6868, 0.7962], ["O", 0.2211, 0.9049, 0.313], ["Hf", 0.6842, 0.6669, 0.5049], ["O", 0.4321, 0.7156, 0.7105], ["O", 0.1145, 0.6423, 0.6148], ["O", 0.384, 0.1776, 0.3938], ["O", 0.6034, 0.2252, 0.7632], ["O", 0.9065, 0.9692, 0.618], ["Hf", 0.1882, 0.1597, 0.4409], ["Hf", 0.2549, 0.6945, 0.751], ["Mg", 0.0899, 0.3657, 0.7378], ["O", 0.0849, 0.86, 0.5869], ["O", 0.8684, 0.4249, 0.5615], ["O", 0.2673, 0.4137, 0.6782], ["Mg", 0.8911, 0.5227, 0.3644], ["Hf", 0.0345, 0.8413, 0.3546], ["O", 0.4222, 0.2315, 0.2824], ["O", 0.8628, 0.644, 0.8335], ["O", 0.0868, 0.1931, 0.3816], ["O", 0.1076, 0.2127, 0.7822], ["Hf", 0.7696, 0.2527, 0.4242], ["Hf", 0.4268, 0.0276, 0.7535], ["O", 0.7792, 0.084, 0.3965], ["O", 0.5722, 0.7721, 0.4058], ["O", 0.7071, 0.8883, 0.3139], ["O", 0.3806, 0.3559, 0.459], ["O", 0.3759, 0.7009, 0.6046], ["O", 0.03, 0.3106, 0.6003], ["O", 0.5885, 0.4804, 0.54], ["O", 0.735, 0.2951, 0.6709], ["O", 0.9453, 0.8965, 0.7966], ["Mg", 0.625, 0.108, 0.5262], ["O", 0.9168, 0.3532, 0.7754], ["O", 0.9036, 0.8988, 0.395], ["Mg", 0.5918, 0.8473, 0.7607], ["Mg", 0.6958, 0.0563, 0.2659], ["Hf", 0.929, 0.0215, 0.7439], ["O", 0.5713, 0.1863, 0.4611], ["O", 0.7598, 0.0333, 0.7748], ["Mg", 0.0786, 0.3631, 0.405], ["O", 0.2649, 0.514, 0.7813], ["Hf", 0.4024, 0.0846, 0.3265], ["Mg", 0.7502, 0.9442, 0.5751], ["O", 0.8514, 0.6702, 0.3413], ["Mg", 0.4879, 0.619, 0.584], ["Hf", 0.6201, 0.391, 0.7116], ["O", 0.5786, 0.9011, 0.222], ["O", 0.3951, 0.7171, 0.321], ["Mg", 0.2625, 0.7662, 0.3455], ["Hf", 0.4528, 0.5468, 0.7307], ["O", 0.3625, 0.9531, 0.6135], ["Mg", 0.9778, 0.6103, 0.6772], ["O", 0.5354, 0.3346, 0.6409], ["Mg", 0.423, 0.8402, 0.6584], ["O", 0.2516, 0.5429, 0.4256], ["O", 0.4771, 0.6432, 0.5074], ["Hf", 0.5362, 0.3967, 0.402], ["Mg", 0.474, 0.2849, 0.5153], ["Hf", 0.8997, 0.0527, 0.3389], ["O", 0.2601, 0.0236, 0.7918], ["O", 0.8773, 0.6972, 0.5093], ["O", 0.4224, 0.8627, 0.789], ["Mg", 0.4097, 0.6104, 0.3771], ["O", 0.1481, 0.7638, 0.5006], ["O", 0.9502, 0.4224, 0.4487], ["Mg", 0.1323, 0.0356, 0.5515], ["O", 0.6608, 0.5849, 0.4344], ["O", 0.1058, 0.0723, 0.7023], ["O", 0.9309, 0.3605, 0.3568], ["O", 0.0013, 0.7999, 0.6857], ["O", 0.8066, 0.1715, 0.4926], ["O", 0.7771, 0.8409, 0.7141], ["O", 0.4444, 0.3614, 0.7495], ["Hf", 0.3717, 0.0093, 0.4527], ["Mg", 0.5368, 0.8195, 0.4721], ["Hf", 0.1917, 0.5061, 0.6203], ["Mg", 0.8613, 0.0305, 0.4606], ["O", 0.1132, 0.288, 0.4762], ["H", 0.5163, 0.899, 0.196], ["H", 0.9112, 0.3004, 0.3256], ["H", 0.5259, 0.5819, 0.2028], ["H", 0.0791, 0.0157, 0.2718], ["H", 0.0982, 0.2251, 0.8182], ["H", 0.1409, 0.9237, 0.9259], ["H", 0.8303, 0.6437, 0.8678], ["H", 0.2829, 0.5094, 0.8171]]}, "structure_after_r2scan": {"lattice_angstrom": [[11.0, 0.0, 0.0], [-5.5, 9.526, 0.0], [0.0, 0.0, 26.061]], "sites_fractional": [["Mo", 0.2014, 0.7132, 0.0579], ["S", 0.8688, 0.3807, 0.9976], ["S", 0.8682, 0.3795, 0.1176], ["Mo", 0.3689, 0.047, 0.058], ["S", 0.0346, 0.7125, 0.9982], ["S", 0.0347, 0.7131, 0.118], ["Mo", 0.2016, 0.214, 0.058], ["S", 0.8687, 0.8798, 0.9976], ["S", 0.8679, 0.8801, 0.1176], ["Mo", 0.3685, 0.5469, 0.0576], ["S", 0.0355, 0.2138, 0.9977], ["S", 0.0345, 0.2133, 0.1177], ["Mo", 0.5356, 0.8806, 0.0576], ["S", 0.2016, 0.547, 0.9978], ["S", 0.2018, 0.5464, 0.1177], ["Mo", 0.5348, 0.3799, 0.0577], ["S", 0.2022, 0.0473, 0.9987], ["S", 0.2016, 0.0468, 0.1178], ["Mo", 0.7017, 0.7136, 0.0575], ["S", 0.3681, 0.38, 0.9978], ["S", 0.3685, 0.3805, 0.1178], ["Mo", 0.8686, 0.0468, 0.0574], ["S", 0.5351, 0.7137, 0.9976], ["S", 0.5352, 0.7137, 0.1173], ["Mo", 0.702, 0.2137, 0.0572], ["S", 0.368, 0.8801, 0.9979], ["S", 0.3687, 0.8801, 0.1176], ["Mo", 0.8684, 0.5466, 0.0579], ["S", 0.5346, 0.2133, 0.9977], ["S", 0.5358, 0.2137, 0.1177], ["Mo", 0.0346, 0.8794, 0.0579], ["S", 0.7017, 0.5466, 0.9978], ["S", 0.7012, 0.5468, 0.1176], ["Mo", 0.035, 0.3801, 0.0577], ["S", 0.7019, 0.0468, 0.9973], ["S", 0.7028, 0.048, 0.117], ["O", 0.023, 0.016, 0.489], ["O", 0.3815, 0.1128, 0.697], ["O", 0.7224, 0.8683, 0.4995], ["Hf", 0.9865, 0.6189, 0.5587], ["O", 0.7003, 0.3693, 0.3865], ["Mg", 0.5677, 0.914, 0.3602], ["O", 0.6757, 0.0676, 0.5972], ["Mg", 0.0401, 0.8452, 0.4803], ["O", 0.9143, 0.1751, 0.6952], ["O", 0.3971, 0.9183, 0.3916], ["O", 0.264, 0.8415, 0.7091], ["Hf", 0.19, 0.9527, 0.6562], ["Hf", 0.0637, 0.8375, 0.8216], ["O", 0.7785, 0.5207, 0.7325], ["Hf", 0.2917, 0.4677, 0.5018], ["O", 0.8855, 0.1703, 0.2849], ["Hf", 0.7509, 0.1721, 0.7396], ["Mg", 0.3674, 0.3346, 0.6355], ["Mg", 0.8442, 0.2462, 0.6231], ["Mg", 0.1225, 0.6119, 0.4497], ["Mg", 0.8896, 0.5018, 0.7911], ["Mg", 0.2437, 0.1651, 0.754], ["O", 0.0157, 0.9727, 0.3015], ["Mg", 0.4601, 0.4118, 0.2848], ["O", 0.1582, 0.9471, 0.4207], ["Mg", 0.5326, 0.7489, 0.2697], ["O", 0.4518, 0.9173, 0.5029], ["O", 0.0902, 0.5287, 0.7046], ["Hf", 0.5321, 0.1216, 0.6314], ["O", 0.4841, 0.4829, 0.3541], ["Mg", 0.6907, 0.4161, 0.5879], ["O", 0.5797, 0.6569, 0.7747], ["Mg", 0.0716, 0.1774, 0.643], ["O", 0.0793, 0.6785, 0.3837], ["Mg", 0.9729, 0.3298, 0.5212], ["O", 0.1588, 0.5252, 0.5348], ["O", 0.3185, 0.4287, 0.5793], ["Mg", 0.7146, 0.7237, 0.3783], ["O", 0.5248, 0.523, 0.6699], ["O", 0.8431, 0.5994, 0.6171], ["O", 0.2875, 0.0955, 0.5029], ["Mg", 0.3072, 0.7925, 0.5567], ["O", 0.6977, 0.7476, 0.5881], ["O", 0.5128, 0.5724, 0.2424], ["O", 0.5567, 0.2092, 0.5628], ["Hf", 0.8701, 0.7996, 0.6311], ["O", 0.5581, 0.0589, 0.3112], ["O", 0.551, 0.9949, 0.7022], ["Mg", 0.7681, 0.6897, 0.7603], ["O", 0.2323, 0.1424, 0.6142], ["O", 0.0784, 0.8767, 0.894], ["O", 0.0822, 0.6719, 0.7994], ["O", 0.2146, 0.9021, 0.3138], ["Hf", 0.6836, 0.6609, 0.5085], ["O", 0.4015, 0.6913, 0.7124], ["O", 0.116, 0.6413, 0.616], ["O", 0.3802, 0.1739, 0.3951], ["O", 0.5897, 0.2039, 0.7689], ["O", 0.9338, 0.0008, 0.6044], ["Hf", 0.1849, 0.1542, 0.4431], ["Hf", 0.2328, 0.6791, 0.7535], ["Mg", 0.0691, 0.3507, 0.7374], ["O", 0.0656, 0.859, 0.5907], ["O", 0.863, 0.4065, 0.5643], ["O", 0.2296, 0.3839, 0.6803], ["Mg", 0.8893, 0.5197, 0.3642], ["Hf", 0.0299, 0.839, 0.3574], ["O", 0.4088, 0.2233, 0.2819], ["O", 0.8442, 0.6309, 0.8298], ["O", 0.0799, 0.1868, 0.3839], ["O", 0.0828, 0.1917, 0.7812], ["Hf", 0.7722, 0.2492, 0.4247], ["Hf", 0.4124, 0.0086, 0.757], ["O", 0.7717, 0.0794, 0.3937], ["O", 0.5688, 0.7683, 0.4042], ["O", 0.7023, 0.8923, 0.3103], ["O", 0.3803, 0.3498, 0.4642], ["O", 0.3786, 0.6903, 0.6062], ["O", 0.0304, 0.3055, 0.5993], ["O", 0.5826, 0.4759, 0.5468], ["O", 0.7219, 0.2693, 0.6753], ["O", 0.9269, 0.8773, 0.7898], ["Mg", 0.6263, 0.1063, 0.5245], ["O", 0.8975, 0.3327, 0.7779], ["O", 0.8941, 0.899, 0.3934], ["Mg", 0.5667, 0.8282, 0.7603], ["Mg", 0.6919, 0.0488, 0.2658], ["Hf", 0.9137, 0.0021, 0.7366], ["O", 0.5753, 0.1792, 0.4591], ["O", 0.7467, 0.0046, 0.7724], ["Mg", 0.08, 0.3591, 0.4083], ["O", 0.2421, 0.495, 0.7826], ["Hf", 0.396, 0.0797, 0.3269], ["Mg", 0.755, 0.9488, 0.5696], ["O", 0.848, 0.6668, 0.3433], ["Mg", 0.5032, 0.6059, 0.5971], ["Hf", 0.5911, 0.3517, 0.7153], ["O", 0.5729, 0.8963, 0.2187], ["O", 0.3876, 0.7087, 0.3201], ["Mg", 0.2588, 0.7636, 0.3449], ["Hf", 0.4223, 0.5221, 0.7309], ["O", 0.3554, 0.9388, 0.6149], ["Mg", 0.9664, 0.5995, 0.6752], ["O", 0.5399, 0.3165, 0.6419], ["Mg", 0.41, 0.8236, 0.6605], ["O", 0.2536, 0.5405, 0.4288], ["O", 0.479, 0.6392, 0.5105], ["Hf", 0.5369, 0.3907, 0.4076], ["Mg", 0.4478, 0.2771, 0.526], ["Hf", 0.8975, 0.0519, 0.337], ["O", 0.2408, 0.0035, 0.7934], ["O", 0.8786, 0.6893, 0.5131], ["O", 0.4044, 0.8425, 0.7932], ["Mg", 0.4057, 0.6061, 0.3772], ["O", 0.1471, 0.7506, 0.5042], ["O", 0.9525, 0.4173, 0.452], ["Mg", 0.1076, 0.0417, 0.5572], ["O", 0.661, 0.5809, 0.4378], ["O", 0.1013, 0.0635, 0.7003], ["O", 0.9349, 0.3601, 0.3585], ["O", 0.0102, 0.7937, 0.6868], ["O", 0.8063, 0.1582, 0.4917], ["O", 0.7881, 0.8286, 0.6982], ["O", 0.4245, 0.3436, 0.7543], ["Hf", 0.375, 0.0112, 0.4529], ["Mg", 0.5347, 0.8102, 0.4719], ["Hf", 0.1909, 0.5003, 0.6182], ["Mg", 0.856, 0.0129, 0.4548], ["O", 0.1174, 0.2851, 0.4793], ["H", 0.497, 0.8968, 0.2007], ["H", 0.9154, 0.3035, 0.3266], ["H", 0.5365, 0.5755, 0.2068], ["H", 0.0865, 0.0136, 0.2753], ["H", 0.0592, 0.1948, 0.8166], ["H", 0.1371, 0.9476, 0.9183], ["H", 0.7872, 0.6268, 0.8583], ["H", 0.2504, 0.478, 0.8182]]}, "definitions": "The barrier for holes is the channel's valence edge less the insulator's, and that for electrons is the insulator's conduction edge less the channel's. By our own rule, the glass's valence edge passes over one filled level for every 20 anions, which in oxides usually puts it 0.2 to 0.7 eV under the highest, and with nitrogen can put it further. Its conduction edge passes over up to as many empty levels that are spread over fewer than ten atoms.", "run_times": ["r²SCAN and HSE06 on the channel in our DFT code, 2 runs (3 to 12 atoms): 8 to 30 s each on 16 vCPUs (AMD EPYC, Intel Xeon).", "melt, quench and vibrations of the glass with PET-MAD, 6 runs (113 atoms): 3,678 to 3,972 s each on 4 vCPUs (AMD EPYC).", "r²SCAN relaxation of the glass in our DFT code, 6 runs (113 atoms): 161 to 482 s each on 16 vCPUs (AMD EPYC, Intel Xeon).", "levels of the glass in our DFT code, once with HSE06 and twice with dielectric-dependent PBE0, 6 runs (113 atoms): 420 to 601 s each on 16 vCPUs (AMD EPYC).", "melt and quench of the film with PET-MAD, 16 runs (137 atoms): 1,039 to 3,076 s each on 4 vCPUs (AMD EPYC, Intel Xeon).", "relaxation of the sheet on the film with PET-MAD and D3, 16 runs (173 atoms): 224 to 671 s each on 4 vCPUs (AMD EPYC, Intel Xeon).", "r²SCAN+rVV10 relaxation of the stack in our DFT code, 16 runs (173 atoms): 75 to 170 s each on 16 vCPUs (AMD EPYC, Intel Xeon)."]}